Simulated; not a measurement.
{"formula": "Ba2MgH6", "space_group": "P-3m1", "property": "refractive index and optical absorption", "method": {"name": "r²SCAN by independent particles, moved to HSE06's gap, without excitons, local fields, phonons or spin–orbit coupling", "program": "dft", "known_error": "In our tests on 54 crystals with direct gaps over 1.2 eV, it missed the refractive index measured below the gap by 3% on average, while Abbe numbers were about a quarter too high, and absorption near the edge was often only half the measured."}, "notes": ["The onsets share the error of HSE06's gap. In our tests on 150 semiconductors to which it gave 1 to 4 eV, HSE06 missed the measured gap by 0.3 eV on average, and was up to about 1 eV too narrow in ionic ones.", "The remaining notes are on the crystal's structure and ground state.", "The gap in r²SCAN is typically 20 to 30% too narrow, by our tests."], "values": {"refractive_index_at_long_wavelengths": 2.05, "electronic_permittivity": 4.21, "refractive_index_at_589_nm": 2.13, "refractive_index_at_589_nm_by_polarisation": {"across c": 2.12, "along c": 2.16}, "birefringence_at_long_wavelengths": 0.023, "birefringence_at_589_nm": 0.037, "abbe_number": 17, "onset_of_direct_absorption_at_1_per_μm_eV": 4.04, "onset_above_band_gap_eV": 0.16, "onset_of_direct_absorption_at_10_per_μm_eV": 4.52, "direct_absorption_at_589_nm_per_μm": 0, "efficiency_of_an_ideal_solar_cell_0.5_μm_thick_by_direct_absorption_percent": 0.0}, "structure": {"cell": {"a": 5.694, "c": 4.519}, "sites": [["Ba", "2d", "1/3", "2/3", 0.2672], ["Mg", "1a", 0, 0, 0], ["H", "6i", 0.171, 0.829, 0.7751]], "relaxed_in": "r²SCAN", "starting_structure": "a calculated one from the Materials Project"}, "ground_state": {"method": "r²SCAN", "program": "dft", "energy_above_hull_meV_per_atom": 0, "magnetic_order": "none"}, "notes_on_the_results": {"notes": ["Every transition is moved up by 0.41 eV, which makes the least direct gap 3.97 eV, as in HSE06. The band gap in HSE06 is 3.88 eV, and without phonons nothing is absorbed between the two.", "The transition across r²SCAN's least direct gap, at Γ, is forbidden or nearly so: its Kane energy 2|p|²/m is under 0.01 eV. The first transition at that point whose mean Kane energy is 1 eV or more lies 2.03 eV higher.", "Some polarisation reaches 1 per μm at 4.02 eV, and at 4.38 eV all of them do, a spread of 0.35 eV. By axis, it is first reached at 4.38 eV across c and 4.02 eV along c.", "Up to 11 eV, the mean ε₂, smoothed, has peaks of 6.9 at 5.3 eV and 7.2 at 6.0 eV."]}, "run_times": {"this_property": ["HSE06 single point with band energies (9 atoms, 48 k-points, bands at 3 k-points): 8 s on 16 vCPUs (AMD EPYC).", "r²SCAN single point with independent-particle optics, 2 runs (9 atoms, 150 k-points): 6 s (1 k-point for the optics, 27 empty bands) and 2.8 min (38 empty bands) on 4 vCPUs (AMD EPYC).", "Together these used 14 vCPU-minutes."]}}